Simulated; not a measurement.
{"formula": "Ta10SeS3", "space_group": "P4mm", "property": "plasma frequency and Fermi velocity", "method": {"name": "r²SCAN+rVV10", "program": "The DFT code and BoltzTraP2 26.3.1", "known_error": "In our tests on 28 metals, its plasma frequencies missed the measured ones by 13% in the median and were mostly too high, most of all in the magnets Fe and FeSn, at 1.7 and 2.6 times the measured."}, "notes": ["BoltzTraP2 interpolated the bands from 570 irreducible k-points. The sums over the Fermi surface are at 300 K, without spin–orbit coupling. The plasma frequency is Drude's, unscreened. All electrons are taken to have one mean free path λ, which isn't calculated. Correlations that make electrons heavier are left out."], "structure": {"cell": {"a": 3.309, "c": 22.229}, "sites": [["Ta", "1a", 0, 0, 0], ["Ta", "1a", 0, 0, 0.1453], ["Ta", "1a", 0, 0, 0.4109], ["Ta", "1a", 0, 0, 0.5616], ["Ta", "1a", 0, 0, 0.7108], ["Ta", "1b", 0.5, 0.5, 0.0726], ["Ta", "1b", 0.5, 0.5, 0.2232], ["Ta", "1b", 0.5, 0.5, 0.4889], ["Ta", "1b", 0.5, 0.5, 0.634], ["Ta", "1b", 0.5, 0.5, 0.9252], ["Se", "1a", 0, 0, 0.8697], ["S", "1a", 0, 0, 0.2666], ["S", "1b", 0.5, 0.5, 0.3677], ["S", "1b", 0.5, 0.5, 0.7548]], "relaxed_in": "r²SCAN+rVV10", "starting_structure": "a calculated one from the Alexandria database"}, "values": {"plasma_frequency_eV": 3.3, "rms_fermi_velocity_1e5_m_per_s": 4.1, "resistivity_times_mean_free_path_1e-16_ohm_m2": 21.1, "lowest_plasma_frequency_eV": 2.15, "highest_plasma_frequency_eV": 3.74, "resistivity_times_mean_free_path_along_best_axis_1e-16_ohm_m2": 16.3, "resistivity_times_mean_free_path_along_worst_axis_1e-16_ohm_m2": 52.4}, "ground_state": {"method": "r²SCAN+rVV10", "program": "dft", "energy_above_hull_meV_per_atom": 30, "magnetic_order": "none"}, "notes_on_the_results": {"notes": ["The plasma frequency is 3.74 eV in the ab plane and 2.15 along c, with a root mean square of 3.30. On their own k-mesh, these sums have 0.43 states per eV and atom at the Fermi level.", "The resistivity times λ is 16.3 × 10⁻¹⁶ Ω m² in the ab plane and 52.4 along c, with a harmonic mean of 21.1."]}, "run_times": {"this_property": ["r²SCAN+rVV10 single point with band energies, 7 runs (14 atoms, 196 k-points): from 15 s (bands at 56 k-points) to 53 s (bands at 570 k-points) on 16 vCPUs (AMD EPYC), summing to 4.3 min.", "BoltzTraP2, band interpolation and Boltzmann transport, 4 runs (14 atoms, 12 bands): from 5 s (56 irreducible k-points) to 6 s (570 irreducible k-points) on 4 vCPUs (AMD EPYC), summing to 21 s.", "Together these used 70 vCPU-minutes."]}}